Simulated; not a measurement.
{"formula": "EuNi2Si2", "space_group": "I4/mmm", "property": "phonon-limited electrical resistivity", "method": {"name": "Harmonic phonons and their coupling to each spin's electrons by linear response in PBEsol, without spin–orbit coupling, and then the Boltzmann equation with the spins held in the ground state's order, whose result our own script scales to the converged plasma energies", "program": "dft", "known_error": "It leaves out magnons and disorder of the spins, and in our tests it gave 0.24 to 0.79 times the measured resistivities of seven magnets that are ordered at 300 K, and Fe's current a polarisation of 21%, against 77% measured in a film (arXiv:2412.20531), but no crystal in those tests has f electrons among its bands."}, "notes": ["The mesh of phonons stands for a supercell 11 Å wide.", "The resistivity that is given without an axis is the inverse of the conductivity's mean over directions, any mean free path is a mean too, and each plasma energy a root mean square.", "Magnons and disorder of the spins are left out. They add to the resistivity and mix the two spins' currents, the more so the nearer the ordering temperature is, which isn't calculated here. PBEsol treats the f electrons of Eu as ordinary band electrons, which is wrong where they are nearly localised.", "A magnet's phonons are interpolated plainly, with no correction from the mesh for the Fermi surface, which can put λ a fifth or more off.", "These numbers are for spins that are held in order, which can itself make directions differ. If the real crystal orders only below 300 K, or not at all, then at 300 K its current isn't polarised, and any disordered moments may scatter more than the phonons do.", "It's in PBEsol since we don't run r²SCAN's linear response on magnets.", "The remaining notes are on the crystal's structure and ground state.", "r²SCAN puts Eu's filled 4f levels too high, which narrows the gap of a compound of divalent Eu or closes it, and its volume can be 5% too small. It also binds trivalent Eu too weakly, by about 0.6 eV for each Eu atom beyond its usual error, in our test against measurement.", "r²SCAN can choose the wrong magnetic order in a metal."], "caution": "Some of these results are doubtful; see the notes after them.", "values": {"resistivity_300K_microohm_cm": 22, "principal_resistivity_300K_microohm_cm": [20, 22, 23], "current_weighted_mean_free_path_300K_nm": 5.6, "size_of_the_currents_spin_polarisation_percent": 0, "carriers_by_spin": {"each": {"plasma_energy_eV": 2.8, "states_at_fermi_level_per_eV_per_atom": 0.49, "electron_phonon_coupling_lambda": 0.28, "transport_electron_phonon_coupling": 0.32}}}, "structure": {"cell": {"a": 4.004, "c": 9.702}, "sites": [["Eu", "2a", 0, 0, 0], ["Ni", "4d", 0, 0.5, 0.25], ["Si", "4e", 0, 0, 0.3677]], "relaxed_in": "r²SCAN", "starting_structure": "a calculated one from the Materials Project"}, "ground_state": {"method": "r²SCAN", "program": "dft", "energy_above_hull_meV_per_atom": 0, "magnetic_order": "antiferromagnetic"}, "notes_on_the_results": {"notes": ["The values aren't for the structure given, but for the one to which it relaxes again in PBEsol, where its volume is 2.8% smaller. The moments within its atoms' spheres are 2% below the ground state's.", "The two spins conduct alike along every direction, so the current isn't polarised.", "Any mean free path isn't scaled to the converged plasma energies, and its convergence wasn't checked. With an eighth of the points on the mesh for the Fermi surface, the resistivity differs by up to 8%. For any spin that carries much of the current, the full mesh's density of states is within 3% of the converged one. The phonons' own mesh wasn't refined. At q = (0.25, 0.25, 0.5), q = (0.25, −0.25, 0) and q = (0.25, −0.25, 1) in the reciprocal axes of the cell that is given, where a distortion would double the magnetic cell, the phonons are merely interpolated, so an instability there could be missed."]}, "run_times": {"this_property": ["PBEsol single point, 2 runs (10 atoms, spin-polarised): 8 s (60 k-points) and 32 s (588 k-points) on 4 vCPUs (Intel Xeon).", "PBEsol relaxation (10 atoms, 240 k-points, spin-polarised, 6 steps): 15 s on 16 vCPUs (Intel Xeon).", "PBEsol DFPT electron–phonon coupling with its ground state and Boltzmann resistivity (10 atoms, 216 k-points, 8-point q-mesh, 4,096-point fine k- and q-mesh, spin-polarised): 33 min on 60 vCPUs (Intel Xeon).", "Together these used 33 vCPU-hours."]}}